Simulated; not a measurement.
{"formula": "Bi3CuO6", "space_group": "P2/m", "property": "core-level binding energy in X-ray photoemission", "of": {"line": "Bi 4f7/2"}, "method": {"name": "HSE06 without the valence electrons' spin–orbit coupling, with a core electron taken out of one atom in a supercell of 40 atoms, and the valence electrons relaxed (ΔSCF)", "program": "dft", "known_error": "In our tests without moments, this calculation in HSE06 put 15 measured lines of elements past Ti too low by 0.4 to 2.8 eV, so only differences between one element's crystals should be set against measurements."}, "notes": ["The hole leaves the supercell charged. The DFT code adds 0.31 eV for its periodic images, with the electrons' permittivity of 6.7 to 8.7 that it gives in r²SCAN.", "Counted from the valence band's top, an energy tells as much of that top as of the atom's charge, and a spectrum that is counted from the Fermi level would lie higher.", "The sites of Bi are numbered as the structure lists them, and a value without a site is the mean over its atoms.", "The energies are the calculation's own, with no measured line to set their scale. In the supercell, the DFT code's search for a lower state of the electrons was off. Satellites, vibrations and surfaces are left out.", "The remaining notes are on the crystal's structure and ground state.", "r²SCAN binds monovalent Cu in oxides too weakly against divalent Cu and the metal, by about 0.1 eV for each Cu atom in our test against measurement. So it makes Cu₂O unstable against CuO and Cu, though the real one is stable.", "r²SCAN puts Cu's and Ag's filled d levels too high, so such a compound's gap is typically 0.8 to 1.5 eV too narrow, and can close."], "values": {"binding_energy_from_the_valence_band_top_eV": 155.48, "binding_energy_from_the_valence_band_top_by_site_eV": {"Bi1": 155.48, "Bi2": 155.49}, "counted_from": "the valence band's top"}, "structure": {"cell": {"a": 3.979, "b": 5.561, "c": 6.758, "beta": 102.42}, "sites": [["Bi", "1a", 0, 0, 0], ["Bi", "2n", 0.3716, 0.5, 0.7267], ["Cu", "1c", 0, 0, 0.5], ["O", "2j", 0.5, 0.2643, 0], ["O", "4o", 0.0799, 0.233, 0.3221]], "relaxed_in": "r²SCAN", "starting_structure": "a calculated one, made by putting other elements into a structure from the Materials Project or the Crystallography Open Database and relaxing it with the learned potential PET-OMat"}, "ground_state": {"method": "r²SCAN", "program": "dft", "energy_above_hull_meV_per_atom": 56, "magnetic_order": "none"}, "notes_on_the_results": {"notes": ["The same calculation in plain r²SCAN gives a mean of 157.18 eV. Part of that difference is the core's own, and alike in all of the element's crystals.", "The remaining notes are on the crystal's structure and ground state.", "The crystal's relaxation began in space group P-1 with 10 atoms in the primitive cell, and ended within 0.03 Å of the higher symmetry of space group P2/m."]}, "run_times": {"this_property": ["HSE06 single point (10 atoms, 108 k-points): 28 s on 16 vCPUs (AMD EPYC).", "r²SCAN DFPT permittivity and Born charges with their ground state (10 atoms, 224 k-points, 896-point k-mesh for the field's response in a reduced basis, 1,600-point k-mesh for the sum of the electric susceptibility): 6.3 min on 16 vCPUs (AMD EPYC).", "pydefect, image-charge correction: 1 s on 4 vCPUs (AMD EPYC).", "HSE06 ΔSCF core-level binding energy from a ground state and a spin-polarised core-hole run, 2 runs (40 atoms, 3×3×3 k-mesh): 32 to 33 min each on 32 vCPUs (AMD EPYC).", "r²SCAN single point (10 atoms, 108 k-points): 13 s on 4 vCPUs (AMD EPYC).", "r²SCAN ΔSCF core-level binding energy from a ground state and a spin-polarised core-hole run, 2 runs (40 atoms, 3×3×3 k-mesh): 60 s to 1.9 min each on 16 vCPUs (AMD EPYC).", "Together these used 37 vCPU-hours."]}}